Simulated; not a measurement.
{"formula": "Cs2InNpBr6", "space_group": "Pmmn", "property": "relaxed structure and formation energy", "method": {"name": "r²SCAN+U (U = 1 eV on Np)", "program": "dft", "known_error": "On 18 oxides and halides of Np and Pu in our tests, each left out of the fit of its elements' energies, it missed measured formation enthalpies by 0.04 eV per atom on average, but, partly against estimated enthalpies, it put some halides 0.05 to 0.27 too low."}, "notes": ["A learned potential took the relaxation's first steps, and DFT finished it. No distortion of lower symmetry was looked for, except any that an order of spins or orbitals brings, so the crystal may be unstable against one.", "The values with spin–orbit coupling rest on a further run, with no atom moved and the spins started along c. All the others leave it out.", "The hull is built from a list of measured and predicted phases of these elements, in the same method. Most of those were relaxed by a learned potential and then loosely by DFT, which in a few left the potential's cell as it was.", "The energies of the metals with a U, and of O₂, F₂ and Cl₂, each have a shift that is fitted to measured formation enthalpies.", "In our tests on halides, partly against estimated enthalpies, the method favoured trivalent Np too much, by up to 0.25 eV per atom, which bears on the energy above the hull.", "A label such as Br1 counts that element's sites, in the structure's order.", "The formation energy is relative to bcc Cs, tetragonal In, Np's fitted energy and solid Br₂.", "Our list of phases has no other structure of this formula, so none was compared.", "The moments on neptunium are the spins alone, without the orbital moment, which opposes the spin and is usually as large or larger. The real moments on neptunium, and their order, may be quite different, or they may vanish.", "Neptunium has no stable isotope, so this crystal is radioactive.", "The formation energy isn't corrected for spin–orbit coupling.", "In our tests on NpO₂ and PuO₂, the gap in r²SCAN+U was 0.9 to 1.4 eV too narrow (against the measured gaps in McCleskey et al., J. Appl. Phys. 113, 013515, 2013).", "r²SCAN+U can choose the wrong magnetic order, or give one to a crystal that really has none."], "caution": "Some of these results are doubtful; see the notes after them.", "values": {"formation_energy_eV_per_atom": -1.76, "energy_above_hull_meV_per_atom": 42, "band_gap_eV": 2.52, "gap_is_direct": false, "least_direct_gap_eV": 2.56, "density_g_per_cm3": 4.09, "volume_Å3_per_atom": 44.57, "magnetic_order": "ferromagnetic", "kind_of_order_is_decided_in_this_method": false, "net_moment_μB_per_formula_unit": 4.0, "band_gap_with_spin_orbit_eV": 2.49, "dimensions_of_bonding": 3, "is_polar": false, "nearest_neighbours_Å": {"Np–Br": 2.87, "In–Br": 3.19, "Cs–Br": 3.7}, "neighbours": {"Cs": "9 Br at 3.70 to 4.20 Å", "In": "6 Br (2 at 3.19, 2 at 3.20 and 2 at 3.26 Å) [InBr₆ octahedron, angles 74 to 101°]", "Np": "6 Br (2 at 2.87, 2 at 2.90 and 2 at 2.92 Å) [NpBr₆ octahedron, angles 85 to 95°]", "Br1": "1 Np at 2.90 Å, 1 In at 3.20 Å and 3 Cs (1 at 3.70 and 2 at 4.09 Å)", "Br2": "1 Np at 2.87 Å, 1 In at 3.26 Å and 2 Cs at 3.93 Å", "Br3": "1 Np at 2.92 Å, 1 In at 3.19 Å and 4 Cs (2 at 3.96 and 2 at 4.20 Å)"}, "lowest_mixture_of_other_formulas": [{"formula": "Cs2NpBr5", "space_group": "Pnma", "share_of_atoms": 0.8, "formation_energy_eV_per_atom": -2.06, "structure_is_by_analogy": true}, {"formula": "InBr", "space_group": "Cmcm", "share_of_atoms": 0.2, "formation_energy_eV_per_atom": -0.765, "structure_is_from": "the Materials Project"}], "energy_above_that_mixture_meV_per_atom": 42}, "structure": {"origin_choice": 2, "cell": {"a": 8.174, "b": 12.02, "c": 9.072}, "sites": [["Cs", "4e", 0.25, 0.0266, 0.2002], ["In", "2a", 0.25, 0.25, 0.7155], ["Np", "2b", 0.25, 0.75, 0.7839], ["Br", "4e", 0.25, 0.5091, 0.7947], ["Br", "4f", 0.009, 0.25, 0.4291], ["Br", "4f", 0.508, 0.25, 0.9798]], "relaxed_in": "r²SCAN+U (U = 1 eV on Np)", "before_relaxation": {"source": "a calculated one from the Alexandria database", "space_group": "Pmmn", "origin_choice": 2, "cell": {"a": 8.356, "b": 12.121, "c": 8.921}, "sites": [["Cs", "4e", 0.25, 0.0299, 0.2068], ["In", "2a", 0.25, 0.25, 0.7177], ["Np", "2b", 0.25, 0.75, 0.7797], ["Br", "4e", 0.25, 0.5119, 0.7864], ["Br", "4f", 0.0063, 0.25, 0.4354], ["Br", "4f", 0.5082, 0.25, 0.9872]]}}, "notes_on_the_results": {"notes": ["Another state ties with parallel spins, which are shown by convention.", "Through its 6 Br, In shares corners with 6 Np. Through its 6 Br, Np shares corners with 6 In. That count leaves out Cs.", "The magnetic order is undecided, since the lowest states are too close to rank with confidence. The spins lie 8.2 Å or more apart and hardly couple, so they would be paramagnetic at all but the lowest temperatures.", "The gap depends on the order: in r²SCAN+U and on the same k-points, another state, with opposed spins and no net moment, has a gap that is 0.13 eV wider.", "Occupations of the f shells' natural orbitals, out of 1 for each spin, with U = 1 eV on Np: Np, majority 1.00 × 4, 0.05, 0.03, 0.01 and minority 0.04, 0.03 × 2, 0.01 × 3, 0.00. These 5f orbitals are found without spin–orbit coupling, which would mix them, so the real states are combinations of them.", "The electrons with a U may settle in several states, and this is the lowest that a search found in this cell.", "The band gap is indirect, from the zone-boundary point k = (0, 0.5, 0.5) to Γ. Both edges of the gap belong to the majority spin. The least direct gap within one spin lies at the zone-boundary point k = (0, 0.5, 0.5). Here k is in the reciprocal axes of the conventional cell."]}, "run_times": {"relaxation_and_ground_state": ["The learned potential PET-OMat, first guess at the structure, which DFT may not use (20 atoms): 22 s on 4 vCPUs (AMD EPYC).", "r²SCAN+U single point, 7 runs (20 atoms, spin-polarised): from 63 s (8 k-points, light settings) to 2.8 min (18 k-points) on 4 vCPUs (Intel Xeon), summing to 12 min.", "r²SCAN+U single point, 4 runs (40 atoms, spin-polarised, light settings): from 41 s to 59 s (both of those: 4 k-points) on 16 vCPUs (Intel Xeon), summing to 3.3 min.", "r²SCAN+U search for the lowest filling of the orbitals, 2 runs (20 atoms, 4 k-points, spin-polarised, light settings): 52 to 68 s each on 4 vCPUs (Intel Xeon).", "r²SCAN+U relaxation, 4 runs (spin-polarised): from 80 s (20 atoms, 54 k-points, 2 steps) to 7.2 min (40 atoms, 24 k-points, 2 steps) on 16 vCPUs, summing to 13 min.", "r²SCAN+U single point with band energies, 3 runs (20 atoms, spin-polarised): from 41 s (8 k-points, bands at 13 k-points) to 2.3 min (48 k-points, bands at 15 k-points) on 16 vCPUs, summing to 3.9 min.", "r²SCAN+U+SOC single point with band energies (20 atoms, 8 k-points, bands at 13 k-points): 5.1 min on 16 vCPUs (Intel Xeon).", "Together these used 7.6 vCPU-hours."]}}